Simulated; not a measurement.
{"property": "XPS core-level shifts at a defect", "host": "germanium", "formula": "Ge", "space_group": "Fd-3m", "defect": "Al on a site of Ge next to C on a site of Ge", "symbol": "Al_Ge–C_Ge(-1)", "charge": -1, "series": ["Core-level shifts of Al in germanium", "Core-level shifts of C in germanium", "Core-level shifts of the host's atoms around a guest on a site of Ge next to C on a site of Ge in germanium"], "method": "Every value is calculated by DFT, and not measured, in the plane-wave PAW program VASP 6.6.1. The cell has 216 sites, on the measured lattice (at 298 K, doi:10.1107/S0021889875010965), with one mean-value k-point, a cutoff of 410 eV, a finer grid for the density than usual and the PAW files Al_GW, C and Ge_GW. The Ge that gets a hole has Ge_d_GW instead, whose d shell is in the valence, both with the hole and without, but not in the relaxation or the table of atoms. The start is the lowest state of this charge in an earlier search of many sites, shapes and spins, in r²SCAN and HSE06. Its relaxation is in the meta-GGA r²SCAN, as a closed shell. That state's bonds, charges and core levels are used to choose at most three atoms, within 5.5 Å of the defect. On that structure, r²SCAN, the screened hybrid HSE06 and the GGA PBEsol give each one's binding energy as the difference of two total energies (ΔSCF), without and with a whole core hole. Its electron leaves the cell, the valence electrons relax, and the atoms and the other core electrons are held. The hole has no spin, and there is no spin–orbit coupling. Such an energy holds a constant of the PAW file, so only its shift is given, from a reference in the same supercell. Our own code aligns each cell with the perfect one by its far atoms' core levels, and takes out the potential of a charged defect's images, as Kumagai and Oba's point charges (Phys. Rev. B 89, 195205) in the crystal's calculated static permittivity. Bader charges are from critic2, with the smooth valence density summed in the whole density's basins, so they can differ from all-electron ones. The warm-ups start from neutral atoms' density, which in a charged cell draws a harmless warning from VASP's mixer (BRMIX).", "definitions": "A positive shift is to a higher binding energy. It's that between two peaks of one sample, with one Fermi level, in the limit of few defects. A defect that moves the Fermi level also moves all the peaks together, which isn't counted. A charged defect's own potential is counted, with no screening by free carriers or by a nearby defect of the other sign. The initial-state part is from the Kohn–Sham core level in the ground state, and the screening part is the rest, which is negative where the electrons screen the hole better than at the reference. The final state is the one that an SCF with a closed shell reached, and there are no satellites, widths or intensities. Few atoms lie beside a dilute defect, so a shift doesn't show that its peak could be seen. A small v is a vacancy.", "lab_check": "This method missed its lab check, whose mark was a mean miss of 25%. On 36 shifts of a host's atom with one or two known bonds changed, r²SCAN's mean miss was 0.63 eV, or 56% of the measured shifts' mean size (59% in HSE06 and 52% in PBEsol). Of the 34 that were measured at 0.3 eV or more, it gave 33 the right sign and 1 almost no shift, but it gave the smaller shift of Si–H in silicon the wrong sign. All are lines of O, C, Si, Ge or As, so no metal's line was checked, and none was measured at a lone defect in a bulk crystal. They are of the same bond at a surface, at an interface or in a film, where its strain, screening and charge differ. Our shift was too large in 13 of the 14 where our defect was charged (mostly O–H), and too small in 15 of the 22 where it was neutral. On 6 shifts between two forms of a guest, mostly in heavily doped or implanted samples, r²SCAN's mean miss was 2.55 eV (89%), with every sign right. Most of that miss is from two shifts in SiO₂ between forms of opposite charge, which it made about 2.5 times too large.", "known_error": "In our tests in r²SCAN, a cell about twice as large moved 35 shifts at 16 charged defects by a mean 0.02 eV (1.5% of their mean size) and at most 0.08, and 12 shifts at 6 neutral ones by a mean 0.04 eV (6%) and at most 0.15, at a deep defect in silicon. A cutoff of 600 eV with harder PAW files for the light elements moved 20 shifts by a mean 0.01 eV (0.7%). Like atoms' core levels in the perfect cells differ by up to 0.04 eV, and mostly by under 0.01, so a shift of under 0.1 eV means little. Searching 61 defects again, with three times the random moves, found a lower state at 7 of their 183 stable charges (4%).", "notes": ["With one k-point, atoms that should be alike beside a deep defect in silicon can differ in their places and shifts, and the most shifted of them is the one given. This host's narrow gap probably gives it the same error.", "In our tests on a few gas molecules, the frozen core of this PAW file for Al put two Al 2p shifts a mean 0.15 eV (12%) off all-electron ΔSCF's in PySCF."], "lines": [{"line": "Al 2p", "atom": "Al1", "which": "the defect's own Al", "neighbours_in_r²SCAN": "1 C at 2.06 Å and 3 Ge at 2.50 to 2.51 Å", "Bader_charge_in_r²SCAN_e": 1.95, "against": "the line of Al_Ge(-1) in the same crystal", "shift_eV": {"r²SCAN": 0.55, "HSE06": 0.54, "PBEsol": 0.48}, "agreement_between_methods": "The three methods agree on the sign. They span 0.07 eV, or 13% of their mean size.", "parts_in_r²SCAN_eV": {"initial_state": 0.46, "screening": 0.09}, "alignment_and_images_included_in_r²SCAN_eV": -0.02, "reference_sites_in_r²SCAN": [{"neighbours": "4 Ge at 2.44 to 2.45 Å", "Bader_charge_e": 1.84}]}, {"line": "C 1s", "atom": "C2", "which": "the defect's own C", "neighbours_in_r²SCAN": "1 Al at 2.06 Å and 3 Ge at 2.08 Å", "Bader_charge_in_r²SCAN_e": -1.52, "against": "the line of C_Ge(0) in the same crystal", "note": "With the hole in the reference the lowest empty level lies only 0.19 eV in PBEsol above the highest filled one, at this k-point, and the far atoms feel only part of the charge that they do of a hole in the perfect crystal (74% in PBEsol). So some charge may have fallen towards that hole, or another final state may lie close by, and this shift is less sure.", "shift_eV": {"r²SCAN": -0.7, "HSE06": -0.71, "PBEsol": -0.64}, "agreement_between_methods": "The three methods agree on the sign. They span 0.07 eV, or 10% of their mean size.", "parts_in_r²SCAN_eV": {"initial_state": -0.83, "screening": 0.13}, "alignment_and_images_included_in_r²SCAN_eV": -0.14, "reference_sites_in_r²SCAN": [{"neighbours": "4 Ge at 2.10 Å", "Bader_charge_e": -1.15}]}, {"line": "Ge 2p", "atom": "Ge6", "which": "the Ge whose bonds the defect changes most, or one of several such, which is on or near a site of its own, 2.5 Å from the nearest part of the defect", "neighbours_in_r²SCAN": "3 Ge at 2.44 to 2.47 Å and 1 Al at 2.50 Å", "Bader_charge_in_r²SCAN_e": -0.44, "against": "the line of Ge in the perfect crystal", "shift_eV": {"r²SCAN": -0.58, "HSE06": -0.59, "PBEsol": -0.53}, "agreement_between_methods": "The three methods agree on the sign. They span 0.06 eV, or 11% of their mean size.", "parts_in_r²SCAN_eV": {"initial_state": -0.58, "screening": 0.0}, "alignment_and_images_included_in_r²SCAN_eV": -0.17, "reference_sites_in_r²SCAN": [{"neighbours": "4 Ge at 2.45 Å", "Bader_charge_e": 0.0}]}], "structure_in_r²SCAN": {"shape": "One Al lies 0.45 Å from a 4-fold site of Ge, with 1 C at 2.06 Å and 3 Ge at 2.50 to 2.51 Å. One C lies on a 4-fold site of Ge, with 1 Al at 2.06 Å and 3 Ge at 2.08 Å. Those two atoms are 2.06 Å apart.", "largest_force_eV_per_Å": 0.03, "triplet_above_the_closed_shell_at_this_structure_and_k_point_eV": 0.67, "nearest_and_most_shifted_atoms": {"columns": "atom, x, y and z (Å from the defect's middle), Bader charge (e), and initial-state shift (eV; Al 2p, C 1s and Ge 2p) from its own site in the perfect crystal, or for one of the defect's own atoms from its reference. The initial-state shifts of Ge are rough here, with the d shell frozen, which has moved them by up to 0.6 eV, or more than their size", "rows": ["Al1 0.591 0.591 0.599 +1.95 +0.46", "C2 -0.591 -0.591 -0.599 -1.52 -0.83", "Ge3 -1.782 0.632 -1.779 +0.35 +0.21", "Ge4 0.632 -1.782 -1.779 +0.35 +0.21", "Ge5 -1.779 -1.779 0.633 +0.34 +0.20", "Ge6 -0.538 2.179 2.173 -0.44 -0.63", "Ge7 2.179 -0.537 2.174 -0.44 -0.63", "Ge8 2.176 2.176 -0.531 -0.43 -0.62", "Ge9 -3.324 -0.567 -3.324 -0.02 -0.13", "Ge10 -0.567 -3.324 -3.324 -0.02 -0.13", "Ge11 -3.323 -3.323 -0.565 -0.02 -0.14", "Ge12 2.198 -0.546 -3.300 -0.02 -0.14", "Ge13 -0.546 2.199 -3.300 -0.02 -0.14", "Ge14 -3.299 2.196 -0.541 -0.02 -0.13", "Ge15 2.195 -3.299 -0.541 -0.02 -0.13", "Ge16 -0.540 -3.297 2.196 -0.02 -0.14", "Ge17 -1.968 0.887 3.676 -0.01 -0.31", "Ge18 3.671 0.884 -1.964 -0.01 -0.31", "Ge19 0.884 3.672 -1.964 -0.01 -0.31", "Ge20 3.675 -1.972 0.889 -0.01 -0.31", "Ge21 -1.971 3.676 0.889 -0.01 -0.31"]}, "references": {"Al_Ge(-1)": "One Al lies on a 4-fold site of Ge, with 4 Ge at 2.44 to 2.45 Å.", "C_Ge(0)": "One C lies on a 4-fold site of Ge, with 4 Ge at 2.10 Å."}, "primitive_cell_Å": ["0.0000 2.8289 -2.8289", "-2.8285 -2.8288 0.0000", "0.0000 2.8289 2.8289"], "supercell_matrix": [[3, 6, 3], [3, 0, 3], [3, 0, -3]], "nearest_image_Å": 17}, "run_times": ["r²SCAN relaxation in VASP, with core levels and a triplet's single point, 3 runs (216 atoms): 1,289 to 1,879 s each on 16 vCPUs (AMD EPYC).", "r²SCAN relaxation of the perfect cell in VASP, with core levels (216 atoms): 403 s on 16 vCPUs (AMD EPYC).", "r²SCAN single point in VASP, and its Bader charges in critic2, 4 runs (216 atoms): 757 to 1,284 s each on 16 vCPUs (AMD EPYC).", "r²SCAN single points without a core hole and with each, in VASP, from a semilocal warm-up, 5 runs (216 atoms): 891 to 3,540 s each on 16 vCPUs (AMD EPYC).", "HSE06 single point without a core hole, in VASP, from a semilocal warm-up, 6 runs (216 atoms): 1,335 to 2,588 s each on 16 vCPUs (AMD EPYC, Intel Xeon).", "HSE06 single point with a core hole, in VASP, from a semilocal warm-up, 6 runs (216 atoms): 1,448 to 2,983 s each on 16 vCPUs (AMD EPYC).", "PBEsol single points without a core hole and with each, in VASP, from a semilocal warm-up, 5 runs (216 atoms): 379 to 1,244 s each on 16 vCPUs (AMD EPYC).", "PBEsol single point without a core hole, in VASP, from a semilocal warm-up (216 atoms): 180 s on 16 vCPUs (AMD EPYC)."]}